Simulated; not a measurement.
{"formula": "MnInMoF6", "space_group": "P-31c", "property": "electric field gradients and quadrupole couplings", "method": {"name": "r²SCAN+U (U = 1.7 eV on Mn and 2.7 eV on Mo)", "program": "dft", "known_error": "In our tests on 74 crystals, none a known magnet or with a U, 83 quadrupole couplings lay typically 10% from the measured ones, but small ones can be far off, and in four salts with nearly degenerate d orbitals Fe's Mössbauer splittings were mostly 1.6 to 3 times too large."}, "notes": ["The gradients are for atoms at rest. Vzz is the tensor's principal value of largest size. A coupling is the size of eQVzz/h, for the isotope's tabulated quadrupole moment Q (Stone, IAEA, INDC(NDS)-0833, 2021).", "Spin–orbit coupling is left out, which can move the gradients at and beside In. In our tests it moved some heavy elements' by next to nothing, and Bi's in Bi₂Se₃ by over half.", "The gradients are those of the magnetic state, whose order, uneven filling of the orbitals or slight distortion can give a site a gradient or an asymmetry that the structure's symmetry forbids. Where it makes a site's atoms differ, the largest is given. An NQR line leaves out the hyperfine field of that order, which would split it.", "The remaining notes are on the crystal's structure and ground state.", "The gap in r²SCAN+U may be too narrow, but a U on Mo or W can also open a gap in a crystal that is really a metal.", "r²SCAN+U can choose the wrong magnetic order, or give one to a crystal that really has none."], "caution": "Some of these results are doubtful; see the notes after them.", "structure": {"cell": {"a": 5.67, "c": 11.472}, "sites": [["Mn", "2c", "1/3", "2/3", 0.25], ["In", "2b", 0, 0, 0], ["Mo", "2d", "2/3", "1/3", 0.25], ["F", "12i", 0.0079, 0.3717, 0.6551]], "relaxed_in": "r²SCAN+U (U = 1.7 eV on Mn and 2.7 eV on Mo)", "starting_structure": "a calculated one from the Alexandria database"}, "values": {"sites": {"Mn": {"Vzz_1e21_V_per_m2": 2.44, "asymmetry": 0.0, "isotope": "55Mn", "quadrupole_coupling_size_MHz": 19.4, "highest_NQR_line_MHz": 5.83}, "In": {"Vzz_1e21_V_per_m2": -1.79, "asymmetry": 0.0, "Vzz_axis": "along c", "isotope": "115In", "quadrupole_coupling_size_MHz": 33.5, "highest_NQR_line_MHz": 5.58}, "Mo": {"Vzz_1e21_V_per_m2": 2.39, "asymmetry": 0.0, "isotope": "95Mo", "quadrupole_coupling_size_MHz": 1.27, "highest_NQR_line_MHz": 0.382}, "F": {"Vzz_1e21_V_per_m2": 6.29, "asymmetry": 0.92}}}, "ground_state": {"method": "r²SCAN+U", "program": "dft", "energy_above_hull_meV_per_atom": 65, "magnetic_order": "ferromagnetic", "kind_of_order_is_decided_in_this_method": false}, "notes_on_the_results": {"notes": ["By Löwdin's projections, In's p orbital along the axis of Vzz holds 0.18 electrons, and the two across it 0.15 each on average. These counts move charge from anions to cations, so they compare only between sites with like neighbours, and to about 0.03 electron. In our tests an imbalance of under 0.2 electron followed the gradient poorly.", "Where the asymmetry is near 1, Vzz's sign and axis say little.", "The remaining notes are on the crystal's structure and ground state.", "The lowest calculated mixture of competing phases rests on the fitted energy of Mo, with which that metal's compounds are usually off by 0.1 eV for each of its atoms, and seldom by over 0.3. Alloys and other metal-rich compounds of Mo are left out in r²SCAN+U, and one of them might lower the mixture.", "The magnetic order is undecided, since the lowest states are too close to rank with confidence.", "The gap depends on the order: in r²SCAN+U and on the same k-points, another state, with opposed spins and no net moment, has a gap that is 0.28 eV wider."]}, "run_times": {"this_property": ["r²SCAN+U single point with electric field gradients (18 atoms, 150 k-points, spin-polarised): 29 s on 16 vCPUs (AMD EPYC).", "r²SCAN+U single point (18 atoms, 150 k-points, spin-polarised): 26 s on 16 vCPUs (AMD EPYC).", "Together these used 15 vCPU-minutes."]}}